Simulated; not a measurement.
{"formula": "La2In3NpTe6", "space_group": "C2/m", "property": "magnetic ground state among collinear orders", "method": {"name": "r²SCAN+rVV10", "program": "dft", "known_error": "On compounds of Ce, Yb and the actinides in our tests, it told rightly whether a magnet has a net moment or is an antiferromagnet in 29 of 41, and gave moments to 30 of 43 that have no magnetic order."}, "notes": ["The moments are spins alone, and a site's is that within a sphere whose radius is about 0.4 of its atom's shortest bond.", "The values with spin–orbit coupling rest on a further run, with no atom moved and the spins started along c. All the others leave it out. A small change in an actinide's spin doesn't show that the coupling matters little.", "A partly filled 5f shell has several states in r²SCAN, and a calculation can end in one that is up to 0.1 eV per atom above the lowest, with another gap and another ranking of the magnetic orders.", "The moments on neptunium are the spins alone, without the orbital moment, which opposes the spin and is usually as large or larger. The real moments on neptunium, and their order, may be quite different, or they may vanish.", "With moments on an open 5f shell, the gap in r²SCAN+rVV10 was typically one to two thirds of HSE06's in our tests, both without spin–orbit coupling, which may narrow them."], "caution": "Some of these results are doubtful; see the notes after them.", "values": {"magnetic_order": "antiferromagnetic", "kind_of_order_is_decided_in_this_method": true, "net_moment_μB_per_formula_unit": 0.0, "site_moments_μB": {"Np": [3.83, -3.83]}, "with_spin_orbit": {"sizes_of_spin_moments_μB": {"Np": 3.69}}, "without_it_on_the_same_k_points": {"sizes_of_spin_moments_μB": {"Np": 3.84}}, "list_of_orders": [{"order": "the ground state's order (spins opposed in none of the Np–Np pairs at 7.88 Å and all at 8.43 Å)", "energy_meV_per_magnetic_atom": -1.1}, {"order": "spins opposed in all of the Np–Np pairs at 7.88 Å and all at 8.43 Å", "energy_meV_per_magnetic_atom": -1.0}, {"order": "spins opposed in half of the Np–Np pairs at 7.88 Å and none at 8.43 Å", "energy_meV_per_magnetic_atom": -1.0}, {"order": "spins opposed in all of the Np–Np pairs at 7.88 Å and none at 8.43 Å", "energy_meV_per_magnetic_atom": -0.7}, {"order": "parallel spins", "energy_meV_per_magnetic_atom": 0}]}, "structure": {"cell": {"a": 7.884, "b": 13.651, "c": 8.434, "beta": 108.15}, "sites": [["La", "4g", 0, 0.1665, 0], ["In", "2c", 0, 0, 0.5], ["In", "4h", 0, 0.3327, 0.5], ["Np", "2b", 0, 0.5, 0], ["Te", "4i", 0.2493, 0, 0.2306], ["Te", "8j", 0.24, 0.3362, 0.2286]], "relaxed_in": "r²SCAN+rVV10", "starting_structure": "a calculated one from the Alexandria database"}, "ground_state": {"method": "r²SCAN+rVV10", "program": "dft", "energy_above_hull_meV_per_atom": 89}, "notes_on_the_results": {"notes": ["A run with spin–orbit coupling can settle in several states, so it was started both afresh and from the saved density of a run without the coupling. The start from the density gives the values with the coupling, since it ended 86 meV per Np atom below the fresh start, which had a gap of 0.41 eV. These starts can't rule out a still lower state. Each run that read the density was on the DFT code, and its time includes a repeat of the run that saved it.", "By their coarse meshes of k-points, the list's energies can be several meV off.", "Spins are parallel out to 7.88 Å, and opposed in all of the Np–Np pairs at 8.43 Å and in all at 9.58 Å. The spins form alternating (001) layers, 8.0 Å apart. With its spins parallel, the net moment is 4.00 μB per formula unit, which counts the spin outside the spheres too. The spins lie 7.9 Å or more apart and hardly couple, so they would be paramagnetic at all but the lowest temperatures.", "This is the lowest state found from six collinear starts. The list's distances and energies, per Np, are from rougher runs with fewer k-points, on the structure relaxed from parallel spins. With the full k-points, and relaxed only where that promised a gain, this state lies 1.1 meV per Np below parallel spins. Relaxing this order promised next to no gain, so its structure is the one to which the parallel start relaxed. The list leaves out further states, from −0.7 up."]}}